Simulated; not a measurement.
{"formula": "Cd3(SeO3)2Cl2", "space_group": "C2/m", "property": "relaxed structure and formation energy", "method": {"name": "r²SCAN", "program": "dft", "known_error": "On oxides and halides in our tests, it missed measured formation enthalpies by 0.07 eV per atom and volumes by 1% on average. Its competing phases and elements may have used any of our builds. Put on one zero, their energies agreed within 0.13 meV per atom in nine of ten, but about one magnetic run in fifty ended in another state."}, "notes": ["A learned potential took the relaxation's first steps, and DFT finished it. No distortion of lower symmetry was looked for, except any that an order of spins or orbitals brings, so the crystal may be unstable against one.", "The hull is built from a list of measured and predicted phases of these elements, in the same method. Most of those were relaxed by a learned potential and then loosely by DFT, which in a few left the potential's cell as it was.", "A label such as Cd1 counts that element's sites, in the structure's order.", "Our list of phases has no other structure of this formula, so none was compared.", "The gap in r²SCAN is typically 20 to 30% too narrow, by our tests."], "structure": {"cell": {"a": 9.851, "b": 6.902, "c": 7.637, "beta": 119.39}, "sites": [["Cd", "2a", 0, 0, 0], ["Cd", "4i", 0.4718, 0, 0.2271], ["Se", "4i", 0.148, 0, 0.73], ["Cl", "4i", 0.2911, 0, 0.3892], ["O", "4i", 0.3443, 0, 0.8784], ["O", "8j", 0.0861, 0.1796, 0.8298]], "relaxed_in": "r²SCAN", "before_relaxation": {"source": "a calculated one from the Open Quantum Materials Database", "space_group": "C2/m", "cell": {"a": 9.807, "b": 6.85, "c": 7.599, "beta": 118.85}, "sites": [["Cd", "2a", 0, 0, 0], ["Cd", "4i", 0.4715, 0, 0.2334], ["Se", "4i", 0.1497, 0, 0.7239], ["Cl", "4i", 0.286, 0, 0.3911], ["O", "4i", 0.3467, 0, 0.8773], ["O", "8j", 0.0848, 0.1816, 0.8255]]}}, "values": {"formation_energy_eV_per_atom": -1.156, "energy_above_hull_meV_per_atom": 23, "cohesive_energy_eV_per_atom": 3.3, "band_gap_eV": 3.5, "gap_is_direct": false, "least_direct_gap_eV": 3.73, "density_g_per_cm3": 4.86, "volume_Å3_per_atom": 17.4, "magnetic_order": "none", "dimensions_of_bonding": 3, "is_polar": false, "nearest_neighbours_Å": {"Se–O": 1.69, "Cd–O": 2.24, "Cd–Cl": 2.62}, "neighbours": {"Cd1": "4 O at 2.24 Å and 2 Cl at 2.95 Å", "Cd2": "4 O (2 at 2.27 and 2 at 2.32 Å) and 2 Cl at 2.62 and 2.71 Å", "Se": "3 O (1 at 1.69 and 2 at 1.72 Å) [SeO₃ trigonal pyramid]", "Cl": "3 Cd (1 at 2.62, 1 at 2.71 and 1 at 2.95 Å)", "O1": "1 Se at 1.69 Å and 2 Cd at 2.32 Å", "O2": "1 Se at 1.72 Å and 2 Cd at 2.24 and 2.27 Å"}, "shortest_distances_of_other_pairs_Å": {"Cd–Se": 3.05, "Cd–Cd": 3.77}, "lowest_mixture_of_other_formulas": [{"formula": "CdSeO3", "space_group": "Pnma", "share_of_atoms": 0.769, "formation_energy_eV_per_atom": -1.119, "structure_is_from": "the Materials Project"}, {"formula": "CdCl2", "space_group": "R-3m", "share_of_atoms": 0.231, "formation_energy_eV_per_atom": -1.378, "structure_is_from": "the Materials Project"}], "energy_above_that_mixture_meV_per_atom": 23}, "notes_on_the_results": {"notes": ["Through its 2 Cl and 4 O, Cd1 shares edges with 2 Se, and corners with 8 Cd (Cd–O/Cl–Cd 94 to 171°). Through its 2 Cl and 4 O, Cd2 shares edges with 2 Cd, and corners with 4 Cd (Cd–O/Cl–Cd 94 to 171°) and 4 Se. Through its 3 O, Se shares an edge with 1 Cd, and corners with 4 Cd.", "The formation energy is relative to hcp Cd, trigonal Se, Cl₂ molecules and O₂ molecules.", "No moments survive from a start with parallel spins.", "The band gap is indirect, from a point near k = (0, 0.44, 0.02) to Γ. The least direct gap lies at a point near k = (0.1, 0, −0.09). Here k is in the reciprocal axes of the conventional cell."]}, "run_times": {"relaxation_and_ground_state": ["The learned potential PET-MAD, first guess at the structure, which DFT may not use (13 atoms): 10 s on 4 vCPUs (AMD EPYC).", "r²SCAN single point, 2 runs (13 atoms): 23 s (45 k-points, spin-polarised) and 40 s (180 k-points) on 4 vCPUs (Intel Xeon).", "r²SCAN relaxation (13 atoms, 45 k-points, 5 steps): 10 s on 16 vCPUs (Intel Xeon).", "r²SCAN single point with band energies (13 atoms, 45 k-points, bands at 107 k-points): 8 s on 16 vCPUs (Intel Xeon).", "r²SCAN single point with band energies, 2 runs (13 atoms, 45 k-points): 14 s (bands at 20 k-points) and 17 s (bands at 30 k-points) on 4 vCPUs (Intel Xeon).", "Together these used 12 vCPU-minutes."]}}